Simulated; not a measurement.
{"formula": "W3NiIr4", "space_group": "I4/mmm", "property": "Bader charges", "method": {"name": "r²SCAN, with Bader's analysis of the density", "program": "our DFT code", "known_error": "In our tests on over 100 crystals, our DFT code's and VASP's mean charges of an element differed by 0.01 e in the median, and by about 0.3 e at most, in perchlorates, where our DFT code's match a calculation with all the electrons."}, "notes": ["Sites are numbered by element in the order of the structure's list, and are given only where an element's atoms differ by 0.05 e or more.", "A Bader charge is not an oxidation state: in a salt it's usually smaller, and in an alloy it also counts how the atoms share the space.", "Our own script averages the atoms' charges, and gives any maximum of the density on a bond between two like atoms of a non-metal or metalloid to those atoms.", "Electrons between the atoms, as in an electride, count as an atom's unless the density has a maximum there.", "The values leave out spin–orbit coupling."], "structure": {"cell": {"a": 3.891, "c": 15.113}, "sites": [["W", "2a", 0, 0, 0], ["W", "4e", 0, 0, 0.2544], ["Ni", "2b", 0, 0, 0.5], ["Ir", "8g", 0, 0.5, 0.1215]], "relaxed_in": "r²SCAN", "starting_structure": "a calculated one from the Alexandria database"}, "values": {"mean_charges_e": {"W": 1.02, "Ni": 0.08, "Ir": -0.79}, "charges_of_unlike_sites_e": {"W1": 1.2, "W2": 0.94}, "mean_basin_volumes_Å3": {"W": 12.8, "Ni": 10.3, "Ir": 16.4}}, "ground_state": {"method": "r²SCAN", "program": "our DFT code", "energy_above_hull_meV_per_atom": 54, "magnetic_order": "none"}, "run_times": {"this_property": ["Our DFT code, r²SCAN single point with Bader charges (8 atoms, 800 k-points): 31 s on 4 vCPUs (Intel Xeon)."]}}